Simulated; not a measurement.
{"formula": "MoPt9Zn2", "space_group": "P4/mmm", "property": "plasma frequency and Fermi velocity", "method": {"name": "r²SCAN", "program": "The DFT code and BoltzTraP2 26.3.1", "known_error": "In our tests on 28 metals, its plasma frequencies missed the measured ones by 13% in the median and were mostly too high, most of all in the magnets Fe and FeSn, at 1.7 and 2.6 times the measured."}, "notes": ["BoltzTraP2 interpolated the bands from 300 irreducible k-points. The sums over the Fermi surface are at 300 K, without spin–orbit coupling. The plasma frequency is Drude's, unscreened. All electrons are taken to have one mean free path λ, which isn't calculated. Correlations that make electrons heavier are left out.", "These are the figures of the magnetic order that is given, and can change much with that order."], "caution": "The crystal's structure or ground state is in some doubt; see the notes after the results.", "values": {"plasma_frequency_eV": 3.82, "rms_fermi_velocity_1e5_m_per_s": 3.4, "resistivity_times_mean_free_path_1e-16_ohm_m2": 12.7, "lowest_plasma_frequency_eV": 2.62, "highest_plasma_frequency_eV": 4.3, "resistivity_times_mean_free_path_along_best_axis_1e-16_ohm_m2": 10.2, "resistivity_times_mean_free_path_along_worst_axis_1e-16_ohm_m2": 24.9, "spin_polarisation_of_current_percent": 5}, "structure": {"cell": {"a": 3.913, "c": 11.687}, "sites": [["Mo", "1a", 0, 0, 0], ["Pt", "1c", 0.5, 0.5, 0], ["Pt", "2e", 0, 0.5, 0.5], ["Pt", "2h", 0.5, 0.5, 0.3335], ["Pt", "4i", 0, 0.5, 0.1652], ["Zn", "2g", 0, 0, 0.3395]], "relaxed_in": "r²SCAN", "starting_structure": "a calculated one from the Alexandria database"}, "ground_state": {"method": "r²SCAN", "program": "dft", "energy_above_hull_meV_per_atom": 0, "magnetic_order": "ferromagnetic", "kind_of_order_is_decided_in_this_method": false}, "notes_on_the_results": {"notes": ["The plasma frequency is 4.30 eV in the ab plane and 2.62 along c, with a root mean square of 3.82.", "The resistivity times λ is 10.2 × 10⁻¹⁶ Ω m² in the ab plane and 24.9 along c, with a harmonic mean of 12.7.", "The mean plasma frequency is 2.77 eV for the majority spin and 2.64 eV for the minority spin, which add in squares. In these sums the two spins have 0.39 and 0.34 states per eV and atom, with root-mean-square velocities of 3.35 and 3.44 × 10⁵ m/s. With one relaxation time, the current's spin polarisation is 5%, in favour of the majority spin.", "The remaining notes are on the crystal's structure and ground state.", "The magnetic order is undecided, since the lowest states are too close to rank with confidence. DFT often gives a metal weak moments that the real one lacks, so this one's may not be real."]}, "run_times": {"this_property": ["r²SCAN single point with band energies, 5 runs (12 atoms, 648 k-points, spin-polarised): from 28 s (bands at 56 k-points) to 61 s (bands at 320 k-points) on 16 vCPUs (AMD EPYC), summing to 3.4 min.", "BoltzTraP2, band interpolation and Boltzmann transport, 3 runs (12 atoms, 20 bands): from 8 s (56 irreducible k-points) to 12 s (300 irreducible k-points) on 4 vCPUs (AMD EPYC), summing to 29 s.", "Together these used 56 vCPU-minutes."]}}